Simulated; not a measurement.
{"material": "amorphous SiO₂/largely crystalline HfO₂ with an oxide layer of 75% Li and 25% Sc", "family": "dipole layers between amorphous silica and largely crystalline hafnia", "design": {"dopant": "Li", "codopant": "Sc", "share": 25}, "added_cations_1e14_per_cm2": {"Li": 5.44, "Sc": 1.81}, "method": "Learned potentials made this structure. NEP89 quenched the two films, and PET-MAD relaxed them, and then, with every mass set to 25 u, melted the middle of the stack at 5000 K, held it at 3200 K for 4.5 ps, cooled it to 1400 K in 9 ps and then to 100 K, and relaxed it. r²SCAN at 500 eV (PAW, Γ point, dipole correction) then relaxed it for up to 12 steps, towards 0.12 eV/Å. Atoms tagged 0 stayed where the potentials put them, and those tagged 2 moved as one body. The undoped stacks' and crystalline oxides' values were calculated beforehand in the DFT code, with the same PAW files. A threshold shift is the vacuum step of a blank, which is the same stack with a layer of HfO₂, less this stack's.", "check_against_measurements": "This method missed its check: for six elements, differences between mean shifts were 0.32 V off, where 0.25 was allowed and predicting no change gives 0.44. That supports a large change's direction, and not its size. The other quantities are unchecked. No measured shift was compared for Li. Measured with Sc alone, in other stacks: −0.05 V for a whole film of its oxide, with fixed charge taken out (Adachi et al., ECS Transactions 11(4), 157, 2007).", "limits": "There is no silicon channel, gate metal or fixed charge, and the layer was put at the interface by hand. The potentials have no explicit long-range electrostatics. PET-MAD's energies favour large dipoles more than r²SCAN's do, so it probably exaggerates differences between layers. The slab's free faces can set its gap. The melt's height is fixed by an assumed volume for each oxide, which the added thickness mostly repeats.", "note": "This is one small glass. Its step scatters from glass to glass by 0.6 to 1.2 V, depending on the layer, so only the mean of many is a prediction. A state's shares are as the DFT code divides it among the atoms, and another division would give other shares.", "zero_of_the_shifts": "The blank only adds HfO₂ to HfO₂, which should shift nothing, yet its vacuum step lies 0.26 ± 0.05 V from that of the stack with no layer, for an unknown cause. So the zero of these shifts is unsure by about that much, and those from the blank were mostly more negative than the measured ones.", "threshold_shift_of_all_cells_V": {"mean": -0.676, "standard_error": 0.066, "cells": 127, "mean_from_the_stack_with_no_layer": -0.414}, "r2SCAN": {"vacuum_step_hafnia_less_silica_eV": 1.127, "slab_gap_eV": 3.443, "highest_filled_state_shares": {"Si": 0.0, "O": 0.95, "Hf": 0.05, "Li": 0.0, "Sc": 0.0}, "lowest_empty_state_shares": {"Si": 0.24, "O": 0.7, "Hf": 0.0, "Li": 0.05, "Sc": 0.0}, "threshold_shift_V": -3.268, "largest_force_left_eV_per_angstrom": 0.093, "dopants": {"Li": {"effective_coordination_number": 3.21, "oxygen_bond_angstrom": 1.973, "share_of_its_oxygens_on_Si": 0.53, "share_of_its_oxygens_on_Hf": 0.68}, "Sc": {"effective_coordination_number": 3.9, "oxygen_bond_angstrom": 1.996, "share_of_its_oxygens_on_Si": 0.5, "share_of_its_oxygens_on_Hf": 0.5}}, "Si_O_Si_bridges": 42, "oxygens_on_one_Si": 12, "O_O_bonds": 0}, "structure_from_the_learned_potentials": {"cell_angstrom": [10.5, 10.5, 28.0], "elements": "Si Si O O O Si O Si Si O O Si O O Si O O O O O O Si O O Si Si Si Si O O O Si O O O O Si O Si O O O O O Si O O O Si O O Si O Si O O Si O O O Si O Si O O O O O Si O Si O Hf O Hf O O O O O O O O O Hf Hf Hf Hf O O O O O O O Hf Hf Hf O O O O O Hf Hf O O O O Hf O Hf O O O Hf O Hf Hf O Hf O O Hf O O O O Hf Hf Hf O Hf O O O O O Hf O Hf O O O O Li Li O Sc O Li O Li Sc O Li O Li", "tags": "11010011101110000100101101000010011000100000001101111100010111110011101111111111112121212122211211222122222122221212212212121221212111212111122211111111111111", "positions_angstrom": [[9.798, 2.732, 12.691], [5.824, 7.596, 9.676], [6.332, 1.3, 5.336], [0.579, 5.908, 11.921], [5.314, 8.679, 8.544], [4.929, 1.329, 6.19], [4.421, 1.926, 12.2], [7.79, 4.029, 10.767], [2.296, 8.809, 12.703], [9.841, 3.925, 7.063], [2.767, 8.086, 14.074], [10.244, 10.406, 11.957], [0.372, 8.138, 16.906], [1.359, 10.039, 5.583], [8.41, 9.022, 7.53], [3.289, 8.158, 5.763], [5.456, 6.79, 6.56], [8.504, 2.823, 11.692], [3.045, 9.826, 7.776], [9.927, 9.384, 7.101], [4.603, 6.645, 10.15], [8.284, 3.799, 7.525], [0.237, 0.623, 10.575], [0.705, 9.28, 12.587], [10.483, 0.13, 6.228], [9.87, 6.324, 10.88], [7.74, 1.018, 6.111], [6.879, 6.454, 7.254], [4.402, 2.863, 6.27], [0.426, 1.409, 7.098], [2.546, 1.723, 10.436], [3.821, 6.833, 6.542], [3.861, 0.31, 5.5], [5.606, 3.874, 14.453], [9.594, 3.253, 14.17], [8.003, 7.577, 6.925], [0.567, 2.962, 7.49], [3.082, 6.84, 8.021], [0.994, 2.065, 10.451], [7.867, 2.301, 7.097], [8.279, 9.181, 9.122], [9.19, 0.723, 5.357], [6.716, 6.516, 8.873], [3.444, 5.372, 5.916], [4.472, 10.071, 8.549], [1.948, 3.514, 6.915], [10.156, 1.112, 13.072], [4.394, 0.03, 10.087], [2.856, 9.693, 6.146], [5.309, 1.762, 16.37], [6.272, 4.121, 11.24], [3.587, 5.817, 9.218], [6.642, 8.31, 10.876], [6.441, 0.744, 15.679], [8.104, 3.951, 9.117], [0.556, 2.949, 9.108], [3.469, 4.04, 6.865], [3.219, 5.111, 12.546], [7.447, 10.14, 6.892], [9.272, 7.778, 11.207], [3.823, 7.252, 15.056], [0.577, 3.047, 11.683], [2.2, 6.005, 11.737], [8.663, 5.318, 11.204], [3.98, 4.497, 8.37], [5.157, 0.792, 7.724], [2.353, 5.429, 10.15], [8.656, 10.046, 11.705], [3.665, 0.86, 11.308], [7.414, 4.981, 6.829], [8.183, 8.83, 10.712], [10.402, 6.327, 9.372], [9.312, 4.355, 16.171], [0.035, 2.664, 16.771], [7.546, 1.734, 18.489], [1.88, 5.395, 18.133], [9.191, 0.396, 18.703], [7.729, 8.134, 16.873], [5.845, 0.442, 18.743], [2.181, 2.651, 15.233], [7.611, 3.157, 16.879], [9.212, 2.911, 19.079], [2.274, 9.692, 22.655], [5.3, 7.163, 14.456], [2.272, 3.008, 21.13], [2.214, 4.405, 16.326], [5.771, 8.257, 21.135], [7.598, 6.834, 18.49], [4.022, 6.853, 20.649], [7.986, 5.301, 15.043], [9.273, 9.688, 22.66], [7.522, 9.375, 20.842], [2.271, 1.632, 22.602], [9.238, 8.043, 19.002], [2.092, 8.097, 18.89], [4.024, 0.342, 22.227], [2.128, 9.219, 17.0], [0.316, 1.774, 18.598], [2.272, 6.882, 22.605], [0.522, 9.375, 20.839], [0.525, 6.854, 20.648], [3.8, 8.082, 16.514], [0.522, 4.125, 20.837], [5.772, 3.008, 21.13], [7.523, 0.341, 22.228], [2.27, 4.44, 22.656], [7.52, 6.855, 20.649], [2.247, 2.442, 18.949], [4.021, 1.604, 20.646], [7.523, 5.592, 22.228], [0.525, 1.603, 20.644], [9.272, 3.008, 21.129], [9.191, 5.64, 17.877], [5.774, 4.436, 22.659], [5.858, 2.954, 19.001], [4.022, 5.592, 22.23], [7.524, 1.604, 20.645], [5.302, 9.397, 17.626], [0.523, 5.591, 22.227], [9.273, 6.878, 22.602], [9.267, 9.562, 17.177], [4.023, 4.126, 20.842], [9.68, 10.31, 15.377], [9.272, 8.258, 21.134], [2.197, 10.42, 15.312], [4.025, 9.378, 20.838], [9.272, 1.628, 22.598], [7.58, 0.43, 16.849], [2.273, 8.258, 21.132], [4.193, 1.872, 18.436], [0.523, 0.342, 22.226], [0.784, 0.248, 17.363], [5.788, 3.928, 16.414], [5.672, 9.81, 15.684], [5.772, 9.686, 22.664], [7.069, 1.284, 14.342], [9.273, 4.438, 22.657], [3.55, 10.428, 17.869], [0.712, 1.218, 15.4], [6.32, 5.823, 17.138], [0.501, 6.768, 18.434], [5.773, 1.626, 22.597], [7.523, 4.126, 20.84], [5.77, 6.877, 22.605], [2.481, 7.62, 11.595], [0.742, 4.746, 9.575], [7.416, 3.107, 14.064], [0.497, 5.236, 15.81], [4.82, 3.848, 12.636], [5.894, 8.007, 18.949], [8.51, 0.27, 14.011], [3.985, 3.658, 17.287], [3.438, 6.362, 18.862], [6.94, 6.848, 15.452], [3.075, 10.164, 12.263], [3.595, 1.33, 15.112], [3.306, 5.769, 15.435], [1.066, 7.447, 8.571]]}, "structure_after_r2SCAN": {"cell_angstrom": [10.5, 10.5, 28.0], "elements": "Si Si O O O Si O Si Si O O Si O O Si O O O O O O Si O O Si Si Si Si O O O Si O O O O Si O Si O O O O O Si O O O Si O O Si O Si O O Si O O O Si O Si O O O O O Si O Si O Hf O Hf O O O O O O O O O Hf Hf Hf Hf O O O O O O O Hf Hf Hf O O O O O Hf Hf O O O O Hf O Hf O O O Hf O Hf Hf O Hf O O Hf O O O O Hf Hf Hf O Hf O O O O O Hf O Hf O O O O Li Li O Sc O Li O Li Sc O Li O Li", "tags": "11010011101110000100101101000010011000100000001101111100010111110011101111111111112121212122211211222122222122221212212212121221212111212111122211111111111111", "positions_angstrom": [[9.616, 2.822, 12.494], [5.768, 7.566, 9.663], [6.332, 1.3, 5.336], [0.416, 5.866, 11.87], [5.314, 8.679, 8.544], [4.929, 1.329, 6.19], [4.22, 1.916, 12.205], [7.612, 4.027, 10.701], [2.014, 8.874, 12.632], [9.841, 3.925, 7.063], [2.245, 8.222, 14.082], [10.041, 10.474, 11.841], [-0.182, 8.531, 16.456], [1.359, 10.039, 5.583], [8.41, 9.022, 7.53], [3.289, 8.158, 5.763], [5.456, 6.79, 6.56], [8.353, 2.774, 11.484], [3.045, 9.826, 7.776], [9.927, 9.384, 7.101], [4.551, 6.62, 10.149], [8.284, 3.799, 7.525], [0.052, 0.647, 10.444], [0.452, 9.305, 12.399], [10.483, 0.13, 6.228], [9.633, 6.29, 10.916], [7.74, 1.018, 6.111], [6.879, 6.454, 7.254], [4.402, 2.863, 6.27], [0.426, 1.409, 7.098], [2.438, 1.653, 10.374], [3.821, 6.833, 6.542], [3.861, 0.31, 5.5], [5.336, 4.371, 14.298], [9.42, 3.315, 13.976], [8.003, 7.577, 6.925], [0.567, 2.962, 7.49], [3.082, 6.84, 8.021], [0.904, 2.03, 10.406], [7.867, 2.301, 7.097], [8.279, 9.181, 9.122], [9.19, 0.723, 5.357], [6.716, 6.516, 8.873], [3.444, 5.372, 5.916], [4.472, 10.071, 8.549], [1.948, 3.514, 6.915], [10.009, 1.227, 12.866], [4.373, 0.04, 10.083], [2.856, 9.693, 6.146], [4.762, 2.171, 15.972], [6.07, 4.086, 11.061], [3.535, 5.803, 9.215], [6.535, 8.31, 10.87], [5.796, 1.138, 15.181], [8.104, 3.951, 9.117], [0.556, 2.949, 9.108], [3.469, 4.04, 6.865], [3.056, 5.067, 12.376], [7.447, 10.14, 6.892], [9.1, 7.765, 11.245], [3.428, 7.446, 14.96], [0.448, 3.118, 11.544], [2.03, 6.029, 11.679], [8.424, 5.302, 11.3], [3.98, 4.497, 8.37], [5.157, 0.792, 7.724], [2.175, 5.569, 10.027], [8.452, 10.103, 11.639], [3.553, 0.828, 11.279], [7.414, 4.981, 6.829], [8.062, 8.832, 10.695], [10.128, 6.184, 9.405], [8.888, 4.784, 16.073], [-0.294, 3.17, 16.478], [6.934, 2.075, 18.066], [1.349, 5.847, 17.827], [8.578, 0.793, 18.175], [7.205, 8.422, 16.323], [5.21, 0.858, 18.439], [1.776, 2.92, 14.934], [7.125, 3.423, 16.425], [8.621, 3.303, 18.62], [1.675, 10.186, 22.217], [4.828, 7.467, 14.201], [1.673, 3.502, 20.692], [1.65, 4.65, 16.105], [5.173, 8.751, 20.697], [7.029, 7.306, 18.092], [3.424, 7.348, 20.211], [7.792, 5.563, 14.645], [8.675, 10.182, 22.222], [6.923, 9.87, 20.404], [1.673, 2.126, 22.164], [8.643, 8.53, 18.552], [1.504, 8.591, 18.466], [3.426, 0.837, 21.789], [1.604, 9.581, 16.49], [-0.271, 2.117, 18.205], [1.674, 7.376, 22.167], [-0.076, 9.87, 20.401], [-0.074, 7.349, 20.21], [3.383, 8.358, 16.355], [-0.077, 4.62, 20.399], [5.174, 3.503, 20.692], [6.925, 0.836, 21.79], [1.671, 4.935, 22.218], [6.922, 7.35, 20.211], [1.638, 2.822, 18.537], [3.422, 2.099, 20.208], [6.924, 6.086, 21.79], [-0.074, 2.098, 20.206], [8.674, 3.502, 20.691], [8.681, 6.078, 17.625], [5.175, 4.931, 22.221], [5.317, 3.398, 18.5], [3.423, 6.086, 21.792], [6.925, 2.098, 20.207], [4.863, 9.898, 17.104], [-0.076, 6.086, 21.789], [8.674, 7.373, 22.164], [8.694, 9.884, 16.717], [3.424, 4.62, 20.404], [9.038, 10.812, 15.036], [8.674, 8.752, 20.696], [1.563, 10.697, 14.8], [3.427, 9.872, 20.4], [8.674, 2.122, 22.16], [6.728, 0.564, 16.475], [1.675, 8.752, 20.694], [3.567, 2.206, 18.079], [-0.075, 0.837, 21.788], [0.29, 0.618, 16.959], [5.216, 4.254, 16.276], [4.85, 10.329, 15.045], [5.173, 10.18, 22.226], [6.594, 1.74, 13.965], [8.674, 4.933, 22.219], [3.03, 10.857, 17.282], [0.2, 1.647, 15.064], [5.909, 6.128, 16.783], [-0.018, 7.219, 18.06], [5.175, 2.12, 22.159], [6.924, 4.62, 20.402], [5.171, 7.371, 22.167], [2.302, 7.637, 11.586], [0.518, 4.607, 9.929], [7.167, 3.536, 14.263], [0.034, 5.636, 15.513], [4.677, 3.852, 12.554], [5.374, 8.498, 18.469], [7.946, 0.62, 13.573], [3.386, 3.984, 17.04], [2.912, 7.099, 18.321], [6.529, 6.969, 15.016], [2.885, 10.139, 12.153], [3.084, 1.415, 14.799], [2.947, 5.958, 15.312], [1.089, 7.022, 8.803]]}, "run_times": ["melt and quench of 2 cells with the learned potential PET-MAD, 64 runs (158 atoms): 2,094 to 6,253 s each on 4 vCPUs (AMD EPYC, Intel Xeon).", "r²SCAN relaxation, 127 runs (158 atoms): 86 to 1,004 s each on 16 vCPUs (AMD EPYC, Intel Xeon).", "HSE06 single point, 4 runs (158 atoms): 359 to 595 s each on 16 vCPUs (AMD EPYC, Intel Xeon)."]}